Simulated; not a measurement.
{"formula": "K3AlS3", "space_group": "C2/m", "property": "band gap", "method": {"name": "HSE06, without phonons or spin–orbit coupling, but for the values that name the coupling", "program": "dft", "known_error": "In our tests on crystals other than halides to which it gave 4 to 6 eV, HSE06 missed 14 measured band gaps by 0.4 eV on average, nearly always too narrow, and 28 edges of absorption by as much, either way."}, "notes": ["Coordinates of k are in the reciprocal axes of the conventional cell."], "caution": "The crystal's structure or ground state is in some doubt; see the notes after the results.", "values": {"band_gap_eV": 4.03, "gap_type": "indirect", "valence_top_at": "zone-boundary point k = (0, 1, 0)", "conduction_bottom_at": "Γ", "least_direct_gap_eV": 4.13, "least_direct_gap_at": "Γ", "band_gap_with_spin_orbit_eV": 4.03}, "structure": {"cell": {"a": 8.397, "b": 12.754, "c": 7.454, "beta": 102.19}, "sites": [["K", "4g", 0, 0.1796, 0], ["K", "4h", 0, 0.2527, 0.5], ["K", "4i", 0.39, 0, 0.1439], ["Al", "4i", 0.1662, 0, 0.6473], ["S", "4i", 0.1041, 0, 0.33], ["S", "8j", 0.2076, 0.3564, 0.2281]], "relaxed_in": "r²SCAN+rVV10", "starting_structure": "a calculated one, made by putting other elements into a structure from the Materials Project or the Crystallography Open Database and relaxing it with the learned potential PET-OMat"}, "ground_state": {"method": "r²SCAN+rVV10", "program": "dft", "energy_above_hull_meV_per_atom": 0, "band_gap_eV": 3.4, "magnetic_order": "none"}, "notes_on_the_results": {"notes": ["Spin–orbit coupling doesn't change the gap in r²SCAN on this structure, and so is taken not to change HSE06's.", "The remaining notes are on the crystal's structure and ground state.", "Learned potentials relaxed some other structures of this formula and put them higher, and DFT didn't calculate them, so one may still be lower."]}, "run_times": {"this_property": ["HSE06 single point with band energies (14 atoms, 18 k-points, bands at 5 k-points): 19 s on 16 vCPUs (Intel Xeon).", "r²SCAN single point (14 atoms, 3×3×3 k-mesh): 18 s on 4 vCPUs (Intel Xeon).", "r²SCAN single point (14 atoms, 5×5×5 k-mesh): 6 s on 16 vCPUs (Intel Xeon).", "r²SCAN single point with band energies (14 atoms, 3×3×3 k-mesh, bands at 76 k-points): 7 s on 16 vCPUs (AMD EPYC).", "r²SCAN single point with band energies (14 atoms, 3×3×3 k-mesh, bands at 25 k-points): 18 s on 4 vCPUs (Intel Xeon).", "r²SCAN+SOC single point with band energies (14 atoms, 3×3×3 k-mesh, with a search for the band edges over many further k-points): 15 s on 16 vCPUs (Intel Xeon).", "Together these used 15 vCPU-minutes.", "Of these, the runs added for a study of the band edges with spin–orbit coupling (methods run: r²SCAN, r²SCAN+SOC) used 9.9 vCPU-minutes.", "A calculation may also rest on runs that weren't added for it."]}}